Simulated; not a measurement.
{"material": "amorphous SiO₂/largely crystalline HfO₂ with an oxide layer of 75% La and 25% Dy", "family": "dipole layers between amorphous silica and largely crystalline hafnia", "design": {"dopant": "La", "codopant": "Dy", "share": 25}, "added_cations_1e14_per_cm2": {"Dy": 1.81, "La": 5.44}, "method": "Learned potentials made this structure. NEP89 quenched the two films, and PET-MAD relaxed them, and then, with every mass set to 25 u, melted the middle of the stack at 5000 K, held it at 3200 K for 4.5 ps, cooled it to 1400 K in 9 ps and then to 100 K, and relaxed it. r²SCAN in our DFT code at 500 eV (PAW, Γ point, dipole correction) then relaxed it for up to 12 steps, towards 0.12 eV/Å. Atoms tagged 0 stayed where the potentials put them, and those tagged 2 moved as one body. The undoped stacks' and crystalline oxides' values were calculated beforehand in our DFT code, with the same PAW files. A threshold shift is the vacuum step of a blank, which is the same stack with a layer of HfO₂, less this stack's. The learned potential is poor for open 4f shells, so it melted Y in place of Dy, and only the DFT relaxation tells the two apart. There Dy is trivalent, with its 4f electrons held in the core, so their levels are left out of the gap.", "check_against_measurements": "This method missed its check: for six elements, differences between mean shifts were 0.32 V off, where 0.25 was allowed and predicting no change gives 0.44. That supports a large change's direction, and not its size. The other quantities are unchecked. Measured with Dy alone, in other stacks: about −0.25 V from a 1 nm cap, of which an unknown share reached the interface (Van Elshocht et al., Journal of Vacuum Science and Technology B 27, 209, 2009).", "limits": "There is no silicon channel, gate metal or fixed charge, and the layer was put at the interface by hand. The potentials have no explicit long-range electrostatics. PET-MAD's energies favour large dipoles more than r²SCAN's do, so it probably exaggerates differences between layers. The slab's free faces can set its gap. The melt's height is fixed by an assumed volume for each oxide, which the added thickness mostly repeats.", "note": "This is one small glass. Its step scatters from glass to glass by 0.6 to 1.2 V, depending on the layer, so only the mean of many is a prediction. A state's shares are as our DFT code divides it among the atoms, and another division would give other shares.", "caution": "Some of these results are doubtful; see the notes after them.", "zero_of_the_shifts": "The blank only adds HfO₂ to HfO₂, which should shift nothing, yet its vacuum step lies 0.26 ± 0.05 V from that of the stack with no layer, for an unknown cause. So the zero of these shifts is unsure by about that much, and those from the blank were mostly more negative than the measured ones.", "threshold_shift_of_all_cells_V": {"mean": -0.62, "standard_error": 0.06, "cells": 127, "mean_from_the_stack_with_no_layer": -0.359}, "r2SCAN": {"vacuum_step_hafnia_less_silica_eV": -1.673, "slab_gap_eV": 3.87, "highest_filled_state_shares": {"Si": 0.02, "O": 0.95, "Hf": 0.01, "Dy": 0.0, "La": 0.02}, "lowest_empty_state_shares": {"Si": 0.0, "O": 0.39, "Hf": 0.61, "Dy": 0.0, "La": 0.0}, "threshold_shift_V": -0.729, "largest_force_left_eV_per_angstrom": 0.095, "dopants": {"Dy": {"effective_coordination_number": 5.31, "oxygen_bond_angstrom": 2.28, "share_of_its_oxygens_on_Si": 0.45, "share_of_its_oxygens_on_Hf": 0.64}, "La": {"effective_coordination_number": 5.94, "oxygen_bond_angstrom": 2.447, "share_of_its_oxygens_on_Si": 0.43, "share_of_its_oxygens_on_Hf": 0.61}}, "Si_O_Si_bridges": 39, "oxygens_on_one_Si": 18, "O_O_bonds": 0}, "structure_from_the_learned_potentials": {"cell_angstrom": [10.5, 10.5, 29.0], "elements": "Si O O O O O Si Si Si O O Si O O O O Si O Si O O Si Si O O O Si O O Si O O Si Si O Si O Si O O Si Si Si O O O O O Si O O O O O O O O O Si O O O Si O Si O Si O O O Si O Hf Hf Hf O O O O O O O O O O O O Hf Hf Hf O O Hf Hf Hf O Hf Hf O Hf Hf O O O O O Hf O O O Hf Hf O Hf O O O Hf O Hf O O O O O O O O Hf O O O O O O Hf Hf Hf O Hf O O O O O Dy O O La O La O O O La La La O O O Dy O O La", "tags": "11100010111010010101100000010100011110001100100101010010101101101001010122221122211221111112112221212121112211112111221221111222221221212221112211111111111111111111", "positions_angstrom": [[7.556, 8.938, 14.164], [9.225, 5.143, 9.545], [4.304, 10.01, 9.66], [1.648, 9.165, 5.387], [3.771, 7.743, 5.009], [7.476, 1.032, 5.65], [2.113, 2.352, 13.33], [8.667, 5.42, 8.063], [8.644, 3.74, 16.666], [1.661, 1.749, 11.878], [6.509, 4.008, 10.451], [5.131, 8.196, 5.796], [9.7, 1.23, 12.512], [7.151, 5.95, 7.944], [3.136, 3.356, 6.953], [6.813, 6.695, 10.766], [9.757, 3.975, 6.041], [8.103, 10.437, 14.277], [4.71, 3.02, 6.925], [3.577, 1.996, 13.953], [1.491, 4.343, 9.176], [0.182, 9.459, 6.003], [2.316, 7.725, 5.706], [6.136, 0.165, 7.673], [9.752, 8.157, 5.666], [8.655, 4.036, 7.23], [6.038, 0.501, 6.113], [2.516, 9.056, 11.59], [9.465, 2.635, 5.236], [0.073, 4.479, 10.179], [4.958, 1.707, 5.987], [1.26, 6.576, 5.286], [10.224, 6.617, 5.851], [3.812, 8.851, 10.685], [5.029, 8.459, 11.684], [5.43, 2.818, 10.056], [2.545, 6.848, 13.106], [5.891, 5.716, 6.955], [1.317, 1.88, 8.254], [0.708, 3.971, 6.758], [5.865, 10.473, 9.298], [6.55, 5.244, 11.539], [0.189, 0.71, 8.413], [9.818, 6.382, 7.422], [0.219, 8.189, 12.648], [0.458, 9.828, 7.579], [9.933, 0.17, 5.287], [6.126, 1.323, 10.174], [9.016, 1.282, 6.004], [10.198, 2.97, 10.57], [6.062, 6.858, 5.781], [0.053, 0.49, 10.012], [9.345, 1.273, 7.624], [4.539, 5.926, 7.846], [3.555, 7.502, 9.717], [2.402, 7.455, 7.316], [6.114, 8.786, 14.866], [9.585, 5.311, 5.113], [0.139, 1.563, 11.273], [4.065, 3.138, 10.806], [4.741, 8.423, 7.367], [8.645, 7.856, 14.738], [1.779, 8.336, 12.892], [5.104, 2.772, 8.469], [6.583, 8.246, 11.225], [5.697, 9.625, 5.29], [1.774, 3.389, 7.823], [0.512, 5.427, 11.38], [5.662, 4.224, 6.355], [8.854, 2.866, 15.325], [3.788, 7.325, 8.123], [6.794, 9.27, 9.956], [4.425, 4.5, 23.551], [7.925, 9.752, 23.569], [6.174, 1.836, 22.454], [7.925, 0.72, 22.177], [0.698, 7.117, 18.248], [6.215, 7.844, 20.147], [6.176, 8.458, 23.938], [4.426, 3.247, 21.966], [7.928, 8.502, 21.984], [2.218, 7.046, 15.931], [3.238, 0.364, 16.623], [6.172, 5.647, 23.983], [6.171, 0.401, 23.99], [7.763, 10.431, 18.637], [6.197, 2.497, 19.998], [9.612, 1.228, 14.54], [3.519, 2.256, 15.949], [9.532, 6.02, 18.73], [9.93, 4.519, 20.04], [4.425, 0.72, 22.169], [1.965, 5.503, 14.615], [0.912, 3.147, 19.897], [4.424, 9.754, 23.566], [0.924, 0.721, 22.17], [0.924, 4.501, 23.556], [8.086, 3.415, 19.87], [4.427, 8.5, 21.982], [4.314, 8.624, 19.813], [7.923, 4.5, 23.554], [5.136, 5.296, 12.338], [2.674, 0.404, 23.987], [8.26, 2.601, 17.895], [2.656, 1.979, 20.369], [5.463, 2.413, 16.024], [2.676, 7.09, 22.463], [9.671, 3.208, 23.929], [7.661, 5.168, 19.111], [4.852, 5.042, 18.85], [4.218, 3.483, 19.812], [0.98, 8.513, 19.786], [9.678, 8.46, 23.939], [8.07, 8.756, 19.784], [2.705, 7.282, 20.27], [9.595, 1.979, 20.247], [7.925, 5.975, 22.171], [9.674, 1.838, 22.458], [2.577, 9.771, 20.1], [9.676, 7.091, 22.464], [2.676, 5.649, 23.984], [8.366, 7.638, 18.126], [9.646, 7.317, 20.381], [4.962, 6.051, 15.687], [3.942, 2.355, 18.175], [2.676, 3.208, 23.922], [0.92, 3.248, 21.972], [9.676, 0.403, 23.991], [2.675, 1.837, 22.452], [7.924, 3.248, 21.969], [2.378, 4.432, 19.626], [9.674, 5.648, 23.984], [0.926, 5.973, 22.17], [1.038, 9.785, 18.098], [0.925, 8.499, 21.982], [9.82, 0.591, 18.324], [0.924, 9.755, 23.565], [6.175, 7.091, 22.462], [6.173, 3.206, 23.923], [2.708, 0.618, 18.605], [0.965, 1.886, 18.319], [2.697, 4.145, 16.013], [4.426, 5.973, 22.165], [2.675, 8.461, 23.936], [0.107, 5.927, 14.608], [6.106, 1.323, 17.959], [4.253, 7.873, 17.934], [9.871, 4.625, 17.259], [6.281, 6.446, 17.575], [9.824, 0.196, 16.344], [2.829, 5.918, 17.892], [1.991, 9.163, 14.278], [7.53, 8.451, 12.526], [2.2, 4.006, 13.176], [0.186, 8.345, 15.911], [3.046, 5.116, 11.247], [5.91, 4.416, 14.552], [9.846, 9.798, 19.932], [7.407, 4.731, 16.337], [4.742, 10.416, 18.969], [9.415, 6.531, 12.923], [1.067, 1.915, 14.499], [7.662, 5.092, 12.709], [3.978, 8.646, 15.508]]}, "structure_after_r2SCAN": {"cell_angstrom": [10.5, 10.5, 29.0], "elements": "Si O O O O O Si Si Si O O Si O O O O Si O Si O O Si Si O O O Si O O Si O O Si Si O Si O Si O O Si Si Si O O O O O Si O O O O O O O O O Si O O O Si O Si O Si O O O Si O Hf Hf Hf O O O O O O O O O O O O Hf Hf Hf O O Hf Hf Hf O Hf Hf O Hf Hf O O O O O Hf O O O Hf Hf O Hf O O O Hf O Hf O O O O O O O O Hf O O O O O O Hf Hf Hf O Hf O O O O O Dy O O La O La O O O La La La O O O Dy O O La", "tags": "11100010111010010101100000010100011110001100100101010010101101101001010122221122211221111112112221212121112211112111221221111222221221212221112211111111111111111111", "positions_angstrom": [[7.795, 8.844, 14.085], [9.274, 5.121, 9.53], [4.412, 10.02, 9.675], [1.648, 9.165, 5.387], [3.771, 7.743, 5.009], [7.476, 1.032, 5.65], [2.388, 2.235, 13.092], [8.667, 5.42, 8.063], [8.903, 3.58, 16.4], [1.836, 1.644, 11.674], [6.6, 4.024, 10.314], [5.131, 8.196, 5.796], [9.877, 1.191, 12.438], [7.151, 5.95, 7.944], [3.136, 3.356, 6.953], [6.943, 6.693, 10.65], [9.757, 3.975, 6.041], [8.402, 10.313, 14.186], [4.71, 3.02, 6.925], [3.881, 1.906, 13.655], [1.539, 4.359, 9.147], [0.182, 9.459, 6.003], [2.316, 7.725, 5.706], [6.136, 0.165, 7.673], [9.752, 8.157, 5.666], [8.655, 4.036, 7.23], [6.038, 0.501, 6.113], [2.651, 9.087, 11.584], [9.465, 2.635, 5.236], [0.129, 4.457, 10.15], [4.958, 1.707, 5.987], [1.26, 6.576, 5.286], [10.224, 6.617, 5.851], [3.934, 8.851, 10.682], [5.171, 8.427, 11.646], [5.533, 2.8, 10.024], [2.658, 6.77, 12.94], [5.891, 5.716, 6.955], [1.317, 1.88, 8.254], [0.708, 3.971, 6.758], [5.962, 10.474, 9.293], [6.666, 5.247, 11.41], [0.189, 0.71, 8.413], [9.818, 6.382, 7.422], [0.324, 8.101, 12.44], [0.458, 9.828, 7.579], [9.933, 0.17, 5.287], [6.257, 1.33, 10.141], [9.016, 1.282, 6.004], [10.295, 2.935, 10.511], [6.062, 6.858, 5.781], [0.078, 0.428, 9.983], [9.345, 1.273, 7.624], [4.539, 5.926, 7.846], [3.612, 7.51, 9.718], [2.402, 7.455, 7.316], [6.388, 8.738, 14.858], [9.585, 5.311, 5.113], [0.274, 1.526, 11.185], [4.204, 3.097, 10.836], [4.741, 8.423, 7.367], [8.838, 7.699, 14.609], [1.861, 8.254, 12.777], [5.104, 2.772, 8.469], [6.723, 8.226, 11.16], [5.697, 9.625, 5.29], [1.774, 3.389, 7.823], [0.603, 5.379, 11.35], [5.662, 4.224, 6.355], [9.169, 2.722, 15.068], [3.788, 7.325, 8.123], [6.912, 9.272, 9.909], [4.777, 4.274, 23.264], [8.277, 9.526, 23.282], [6.527, 1.609, 22.167], [8.277, 0.494, 21.89], [1.056, 6.875, 18.024], [6.57, 7.639, 19.843], [6.528, 8.232, 23.651], [4.778, 3.021, 21.679], [8.281, 8.276, 21.697], [2.45, 6.832, 15.709], [3.559, 0.14, 16.352], [6.525, 5.421, 23.697], [6.524, 0.175, 23.703], [8.102, 10.24, 18.404], [6.535, 2.268, 19.714], [9.951, 1.069, 14.416], [3.765, 2.039, 15.674], [9.879, 5.802, 18.485], [10.277, 4.288, 19.761], [4.777, 0.493, 21.882], [2.112, 5.337, 14.415], [1.276, 2.938, 19.622], [4.776, 9.528, 23.279], [1.276, 0.495, 21.883], [1.277, 4.275, 23.27], [8.41, 3.21, 19.578], [4.779, 8.273, 21.696], [4.664, 8.422, 19.535], [8.275, 4.274, 23.268], [5.259, 5.322, 12.211], [3.027, 0.178, 23.7], [8.536, 2.432, 17.617], [3.006, 1.751, 20.09], [5.716, 2.198, 15.727], [3.028, 6.864, 22.176], [10.023, 2.982, 23.643], [8.006, 4.98, 18.863], [5.236, 4.809, 18.568], [4.583, 3.261, 19.515], [1.339, 8.285, 19.532], [10.03, 8.234, 23.653], [8.424, 8.558, 19.51], [3.067, 7.066, 20.003], [9.938, 1.764, 19.954], [8.278, 5.749, 21.884], [10.026, 1.612, 22.171], [2.935, 9.557, 19.846], [10.028, 6.865, 22.178], [3.029, 5.422, 23.697], [8.768, 7.464, 17.84], [9.989, 7.1, 20.117], [5.204, 5.93, 15.485], [4.273, 2.141, 17.883], [3.028, 2.982, 23.635], [1.272, 3.022, 21.685], [10.028, 0.177, 23.704], [3.027, 1.611, 22.166], [8.276, 3.022, 21.682], [2.739, 4.2, 19.325], [10.027, 5.422, 23.697], [1.278, 5.747, 21.883], [1.37, 9.568, 17.878], [1.277, 8.272, 21.696], [10.164, 0.394, 18.137], [1.277, 9.529, 23.278], [6.528, 6.864, 22.176], [6.526, 2.98, 23.636], [3.052, 0.395, 18.341], [1.323, 1.681, 18.047], [2.993, 3.965, 15.736], [4.778, 5.747, 21.879], [3.027, 8.234, 23.65], [0.264, 5.77, 14.445], [6.422, 1.104, 17.632], [4.574, 7.684, 17.668], [10.14, 4.456, 16.976], [6.64, 6.317, 17.302], [10.16, 0.012, 16.177], [3.214, 5.696, 17.604], [2.046, 9.016, 14.2], [7.68, 8.389, 12.451], [2.372, 3.886, 12.956], [0.383, 8.132, 15.815], [3.177, 5.098, 11.097], [6.068, 4.232, 14.333], [10.195, 9.579, 19.711], [7.648, 4.542, 16.068], [5.087, 10.211, 18.687], [9.552, 6.422, 12.801], [1.43, 1.748, 14.328], [7.783, 5.02, 12.557], [4.201, 8.419, 15.259]]}, "notes_on_the_results": {"known_limit": "Where our DFT code holds a lanthanide's 4f shell in the core, it uses pslibrary's PAW files with an added f projector. That projector was set by agreement with VASP, so a repeat in VASP isn't wholly independent. "}, "run_times": ["melt and quench of 2 cells with the learned potential PET-MAD, 64 runs (164 atoms): 2,838 to 6,521 s each on 4 vCPUs (AMD EPYC, Intel Xeon).", "r²SCAN relaxation in our DFT code, 127 runs (164 atoms): 148 to 838 s each on 16 vCPUs (AMD EPYC, Intel Xeon).", "HSE06 single point in our DFT code, 4 runs (164 atoms): 502 to 893 s each on 16 vCPUs (AMD EPYC, Intel Xeon)."]}